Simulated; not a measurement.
{"formula": "Hf3Zr4TaN8", "space_group": "R-3m", "property": "plasma frequency and Fermi velocity", "method": {"name": "r²SCAN", "program": "The DFT code and BoltzTraP2 26.3.1", "known_error": "In our tests on 28 metals, its plasma frequencies missed the measured ones by 13% in the median and were mostly too high, most of all in the magnets Fe and FeSn, at 1.7 and 2.6 times the measured."}, "notes": ["BoltzTraP2 interpolated the bands from 2255 irreducible k-points. The sums over the Fermi surface are at 300 K, without spin–orbit coupling. The plasma frequency is Drude's, unscreened. All electrons are taken to have one mean free path λ, which isn't calculated. Correlations that make electrons heavier are left out."], "values": {"plasma_frequency_eV": 7.39, "rms_fermi_velocity_1e5_m_per_s": 8.77, "resistivity_times_mean_free_path_1e-16_ohm_m2": 8.22, "lowest_plasma_frequency_eV": 7.34, "highest_plasma_frequency_eV": 7.48, "resistivity_times_mean_free_path_along_best_axis_1e-16_ohm_m2": 7.98, "resistivity_times_mean_free_path_along_worst_axis_1e-16_ohm_m2": 8.35}, "structure": {"cell": {"a": 6.409, "c": 15.767}, "sites": [["Hf", "9d", 0.5, 0, 0.5], ["Zr", "3a", 0, 0, 0], ["Zr", "9e", 0.5, 0, 0], ["Ta", "3b", 0, 0, 0.5], ["N", "6c", 0, 0, 0.2463], ["N", "18h", 0.1659, 0.8341, 0.5794]], "relaxed_in": "r²SCAN", "starting_structure": "a calculated one from the Alexandria database"}, "ground_state": {"method": "r²SCAN", "program": "dft", "energy_above_hull_meV_per_atom": 84, "magnetic_order": "none"}, "notes_on_the_results": {"notes": ["The plasma frequency is 7.34 eV in the ab plane and 7.48 along c, with a root mean square of 7.39. On their own k-mesh, these sums have 0.32 states per eV and atom at the Fermi level.", "The resistivity times λ is 8.35 × 10⁻¹⁶ Ω m² in the ab plane and 7.98 along c, with a harmonic mean of 8.22."]}, "run_times": {"this_property": ["r²SCAN single point with band energies, 10 runs (16 atoms, 6×6×6 k-mesh): from 9 s (bands at 49 k-points) to 42 s (bands at 1,127 k-points) on 16 vCPUs, summing to 4.2 min.", "BoltzTraP2, band interpolation and Boltzmann transport, 5 runs (16 atoms, 7 bands): from 9 s (49 irreducible k-points) to 35 s (2,255 irreducible k-points) on 4 vCPUs (Intel Xeon), summing to 83 s.", "Together these used 72 vCPU-minutes."]}}